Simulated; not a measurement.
{"formula": "Zn3BeTe4", "space_group": "P-43m", "property": "point defect", "of": {"defect": "Li on Be's site"}, "method": {"name": "HSE06 supercell at one k-point, with the atoms held where r²SCAN+rVV10 left them after a search in PBEsol, and corrected for its size", "program": "VASP 6.6.1, with our DFT code for the band gap and the permittivities, and pydefect 0.10.1 for the correction"}, "notes": ["Charges from +1 to −1 were calculated, in a supercell of 48 atoms whose images lie 10.3 Å apart. There, at one mean-value k-point, away from Γ, VASP relaxed eight defect structures with PBEsol, and then, with r²SCAN+rVV10, the best at each charge that the defect held. A relaxation stops, often at its first step in the second functional, once it is predicted to gain under 4 meV more in the first or 8 meV in the second, and that gain is counted. One that runs out of steps may have up to 50 meV left. The size correction (after Kumagai and Oba) uses a static permittivity of 9.8.", "Only the nearest neighbours are listed, so longer bonds may be left out.", "The remaining notes are on the crystal's structure and ground state.", "The gap in r²SCAN+rVV10 is typically 20 to 30% too narrow, by our tests.", "With spin–orbit coupling a gap in r²SCAN+rVV10 is usually too narrow, so it needn't be nearer the real one than the gap without."], "caution": "Some of these results are doubtful; see the notes after them.", "values": {"host_band_gap_eV": 2.78, "stable_charges": [0, -1], "transition_levels": [{"charges": "0/-1", "above_valence_band_eV": 0.1, "below_conduction_band_eV": 2.68, "kind": "shallow acceptor"}]}, "structure": {"cell": {"a": 5.972}, "sites": [["Zn", "3c", 0, 0.5, 0.5], ["Be", "1a", 0, 0, 0], ["Te", "4e", 0.2393, 0.2393, 0.2393]], "relaxed_in": "r²SCAN+rVV10", "starting_structure": "a calculated one, made by putting other elements into a structure from the Materials Project or the Crystallography Open Database and relaxing it with the learned potential PET-OMat"}, "ground_state": {"method": "r²SCAN+rVV10", "program": "our DFT code", "energy_above_hull_meV_per_atom": 12, "magnetic_order": "none"}, "notes_on_the_results": {"notes": ["VASP then ran HSE06 on two of the defect's structures and on the perfect cell, with the atoms held. Those are the states that were stable in r²SCAN or might become so, and the hybrid hasn't tested any other charge. The valence-band top is the perfect cell's highest level, moved by r²SCAN's step from its k-point to the true top, and the gap of 2.8 eV is HSE06's by our DFT code. These values leave out spin–orbit coupling, which narrows the ground state's gap by 0.28 eV.", "As the Fermi level rises through the gap, the defect's charge goes from 0 to −1. (0/−1) is shallow: no deeper state of its hole was found, and a hydrogen-like model with a calculated band mass of 0.67 free-electron masses binds it by roughly 0.095 eV. No positive state was found to be stable in the gap.", "Counting from the valence-band top, the study from r²SCAN+rVV10's energies, in the same gap, has (0/−1) shallow, about 0.095 eV from the valence-band top by a hydrogen-like model.", "At a charge of −1, it has 4 Te at 2.66 Å, where Be had 4 Te at 2.48 Å.", "In HSE06 some of the charge is in a band at a charge of 0, so that state is left out.", "These further numbers aren't settled. A state at a charge of 0 isn't counted, since some of the charge is in a band. If it is counted, then by HSE06's own states, at 0 and −1, (0/−1) lies 0.17 eV inside the valence band. The energy of so spread a hole depends on the cell. At its one k-point, the perfect crystal's highest filled level lies 0.52 eV below the valence-band top, and the hole gains up to 0.10 eV by exchange with itself.", "A shallow level's depth isn't the hybrid's own, since the model takes its mass and permittivity from the study in r²SCAN. HSE06 often makes so wide a gap too narrow, by a few tenths of an eV or, in the widest, by over 2 eV, so levels may lie further from one edge or both than is given, and one just inside the true gap may be missed."], "on_the_method": {"known_error": "Only two deep acceptors' levels were checked, which were 0.06 and 0.13 eV deeper than measured."}}, "run_times": {"this_property": ["Our DFT code, r²SCAN single point, 2 runs (8 atoms): 6 s (54 k-points) and 8 s (256 k-points) on 4 vCPUs (AMD EPYC).", "Our DFT code, r²SCAN single point with band energies, 2 runs (8 atoms, 54 k-points): 5 s (bands at 4 k-points) and 8 s (bands at 19 k-points) on 4 vCPUs (AMD EPYC).", "Our DFT code, HSE06 single point (8 atoms, 54 k-points): 18 s on 16 vCPUs (AMD EPYC).", "Our DFT code, r²SCAN single point with band energies (8 atoms, 5×5×5 k-mesh, bands at 4 k-points): 9 s on 4 vCPUs (AMD EPYC).", "Our DFT code, r²SCAN DFPT Γ-point phonons, permittivity and Born charges with their ground state (8 atoms, 5×5×5 k-mesh, further k-points of its own for the field's response): 93 s on 4 vCPUs (Intel Xeon Platinum 8124M).", "pydefect, finite-size charge corrections, 8 runs: 2 s each on 4 vCPUs (Intel Xeon), summing to 16 s.", "Its runs, timed or not, include those on the perfect crystal, and the semilocal search for the defect's structures."]}}